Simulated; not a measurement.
{"material": "amorphous Si₆₃Al₃₇ oxynitride with 17% N", "family": "silicate glasses and oxynitrides", "design": {"base": "Si", "second": "Al", "second_percent": 37, "third": null, "third_percent": 0, "fourth": null, "fourth_percent": 0, "nitrogen": 17}, "nominal_atomic_percent": {"Al": 13.84, "N": 10.64, "O": 51.95, "Si": 23.57}, "method": "One cell of this glass, which learned potentials quenched from the melt and DFT then relaxed. One cell's values scatter about the glass's. Springs kept the hot anions from pairing. So fast a quench leaves more disorder than a real glass has, and the composition may really crystallise or unmix. VASP then calculated the cells in r²SCAN+rVV10 at one k-point, without spin. A cell counts as relaxed if no force is over 0.15 eV/Å. A learned potential proposes how the ions follow a strain or a field, and directions in which it slides are pinned. That can leave one cell's modulus a fifth too high. The moduli are Voigt's averages, an upper bound. Neighbours are counted within 1.32 times the cation's usual distance to its three nearest anions, and their means are over the cations. The mean bond length averages each kind of bond's median. The formation energy is from the elements' crystals and molecules, whose runs had their own cutoff and k-meshes, with no correction. The electrons' responses are plain r²SCAN's. The spectrum is of independent electrons on a finer mesh, with the empty bands raised by HSE06's shift. Tauc's line is fitted where α is 30,000 to 200,000 per cm, and no gap is given where it ends well below the cells' lowest transitions. The index is at 633 nm, from ε∞ in a finite field, with that spectrum's dispersion.", "check_against_measurements": {"summary": "Against measurements on dense films and bulk glasses of oxides and oxynitrides, this method's mean error, and its root-mean-square error in a change, were: density 1% low and 5% (45 cases); Young's modulus 18% low and 21% (29 cases); index 1% high and 3% (34 cases); dielectric constant κ 3% low and 37% (76 cases); Tauc gap 13% low and 23% (31 cases, and 1 with no value). Over amorphous materials of all sorts, they were 1% high and 2% for 50 bond lengths, and 1% high and 13% for 53 coordination numbers. No formation energy or thermal conductivity was compared.", "properties": {"density": {"bar": "met", "least_change_taken_as_resolved": "12%"}, "Young's modulus": {"bar": "missed, with an error in a change of 21% (23% among films), against a bar of 11% and 64% for predicting no change", "least_change_taken_as_resolved": "26%"}, "refractive index": {"bar": "missed, with an error in a change of 4.1% among films, against a bar of 3.5% and 19% for predicting no change", "least_change_taken_as_resolved": "7%"}, "dielectric constant κ": {"bar": "missed, with an error in a change of 37% (45% among films), against a bar of 15% and 90% for predicting no change", "least_change_taken_as_resolved": "57%"}, "Tauc gap": {"bar": "missed, with an error in a change of 23%, against a bar of 9% and 39% for predicting no change", "least_change_taken_as_resolved": "26%"}, "mean bond length": {"bar": "missed, with an error in a change of 2.7% among films, against a bar of 2% and 22% for predicting no change", "least_change_taken_as_resolved": "4%"}, "mean coordination number": {"bar": "missed, with an error in a change of 13% (15% among films), against a bar of 10% and 69% for predicting no change", "least_change_taken_as_resolved": "17%"}}}, "atoms_in_the_cell": {"Al": 14, "N": 10, "O": 52, "Si": 23}, "density_g_per_cm3": 2.769, "youngs_modulus_gpa": 116.481, "mean_coordination": 4.054, "mean_bond_length_angstrom": 1.711, "formation_energy_ev_per_atom": -2.667, "static_dielectric_constant": 7.237, "refractive_index": 1.651, "tauc_gap_ev": 6.042, "bulk_modulus_gpa": 78.078, "shear_modulus_gpa": 46.542, "electronic_dielectric_constant": 2.682, "hse06_gap_between_levels_at_gamma_ev": 5.024, "failures": [], "structure_from_the_learned_potential": {"cubic_cell_side_angstrom": 10.624, "positions_angstrom": {"Al": [[5.923, 6.036, 4.01], [7.012, 8.289, 0.064], [7.21, 8.473, 5.177], [4.601, 3.558, 4.37], [7.9, 10.221, 2.596], [5.708, 0.009, 0.103], [4.537, 8.812, 5.416], [1.755, 2.835, 3.674], [1.134, 3.733, 8.901], [10.368, 5.551, 0.569], [6.855, 5.848, 9.203], [0.356, 9.715, 9.01], [8.167, 0.625, 9.259], [2.319, 9.993, 3.905]], "N": [[1.156, 4.913, 10.339], [5.46, 8.156, 1.179], [2.179, 4.111, 2.388], [4.654, 7.894, 7.066], [4.697, 9.774, 9.327], [3.346, 6.041, 1.207], [0.385, 8.662, 10.538], [10.499, 6.876, 1.828], [4.165, 9.992, 3.351], [2.032, 9.906, 8.06]], "O": [[8.346, 3.072, 4.588], [10.57, 7.239, 4.531], [6.455, 5.367, 0.196], [3.976, 7.213, 9.609], [1.021, 2.303, 9.886], [5.813, 5.424, 7.899], [8.713, 0.805, 3.436], [8.496, 7.384, 0.208], [7.23, 3.201, 1.641], [8.517, 5.504, 8.892], [9.838, 9.642, 7.713], [2.455, 3.931, 7.739], [10.346, 3.847, 7.923], [2.808, 9.139, 5.418], [7.092, 5.72, 2.769], [1.211, 0.317, 0.986], [4.421, 0.469, 7.047], [6.088, 4.266, 5.002], [7.033, 8.878, 3.449], [7.346, 10.013, 10.284], [3.803, 1.097, 1.185], [2.202, 6.715, 3.542], [8.924, 4.565, 0.864], [6.273, 1.931, 5.922], [8.757, 9.015, 5.504], [6.508, 6.768, 5.601], [9.943, 0.393, 9.761], [0.184, 2.422, 4.156], [4.832, 2.2, 3.381], [0.636, 9.935, 5.566], [9.841, 2.092, 1.233], [2.934, 8.766, 0.894], [6.232, 10.493, 1.898], [1.327, 5.291, 5.731], [5.613, 1.699, 10.251], [9.134, 9.364, 1.766], [9.543, 5.95, 6.54], [3.25, 1.409, 9.231], [7.88, 3.867, 6.987], [3.968, 5.488, 6.101], [4.422, 5.146, 3.53], [7.193, 0.425, 7.816], [9.352, 1.018, 5.916], [8.188, 2.279, 9.889], [1.068, 7.627, 6.864], [4.993, 7.737, 3.939], [2.932, 3.4, 5.07], [6.073, 9.781, 5.726], [3.582, 3.57, 0.03], [6.45, 7.652, 9.137], [1.225, 9.001, 2.781], [2.432, 1.136, 3.476]], "Si": [[0.757, 7.353, 3.155], [2.496, 4.598, 0.685], [1.654, 9.121, 6.615], [9.366, 1.822, 4.47], [3.029, 5.554, 2.782], [4.071, 2.059, 10.466], [7.199, 3.265, 5.682], [0.292, 6.512, 5.947], [0.207, 1.333, 0.172], [3.564, 0.053, 8.424], [5.22, 6.327, 6.754], [2.638, 4.537, 6.3], [1.458, 9.336, 1.036], [8.525, 2.877, 0.689], [9.707, 10.09, 6.18], [6.04, 0.531, 6.728], [3.953, 7.493, 0.581], [5.466, 8.995, 2.708], [4.01, 0.979, 2.792], [7.268, 4.847, 1.456], [9.1, 4.759, 7.6], [9.719, 8.147, 0.924], [4.905, 8.215, 8.713]]}}, "structure_relaxed_by_dft": {"cubic_cell_side_angstrom": 10.617, "positions_angstrom": {"Al": [[5.918, 6.027, 4.014], [7.005, 8.281, 0.074], [7.221, 8.457, 5.173], [4.599, 3.555, 4.358], [7.882, 10.213, 2.602], [5.689, 0.009, 0.119], [4.539, 8.808, 5.395], [1.761, 2.833, 3.672], [1.134, 3.729, 8.89], [10.38, 5.532, 0.594], [6.846, 5.844, 9.198], [0.361, 9.704, 9.005], [8.14, 0.632, 9.266], [2.272, 9.998, 3.95]], "N": [[1.158, 4.914, 10.322], [5.455, 8.145, 1.18], [2.168, 4.117, 2.391], [4.659, 7.896, 7.059], [4.693, 9.771, 9.324], [3.334, 6.04, 1.209], [0.388, 8.652, 10.535], [10.492, 6.868, 1.83], [4.15, 9.971, 3.371], [2.032, 9.907, 8.052]], "O": [[8.345, 3.095, 4.584], [10.563, 7.231, 4.527], [6.445, 5.365, 0.2], [3.967, 7.206, 9.6], [1.006, 2.297, 9.869], [5.802, 5.416, 7.897], [8.683, 0.821, 3.43], [8.49, 7.382, 0.21], [7.221, 3.203, 1.653], [8.507, 5.501, 8.888], [9.888, 9.634, 7.666], [2.463, 3.925, 7.739], [10.341, 3.839, 7.911], [2.818, 9.118, 5.429], [7.098, 5.729, 2.775], [1.213, 0.32, 0.974], [4.422, 0.463, 7.036], [6.079, 4.267, 5.004], [7.022, 8.866, 3.449], [7.332, 10.007, 10.289], [3.809, 1.072, 1.182], [2.212, 6.725, 3.548], [8.917, 4.563, 0.864], [6.278, 1.92, 5.905], [8.769, 9.024, 5.468], [6.51, 6.767, 5.601], [9.919, 0.384, 9.748], [0.182, 2.436, 4.131], [4.827, 2.195, 3.372], [0.67, 9.941, 5.511], [9.825, 2.081, 1.237], [2.937, 8.761, 0.9], [6.214, 10.486, 1.905], [1.325, 5.282, 5.728], [5.617, 1.698, 10.246], [9.124, 9.362, 1.776], [9.524, 5.944, 6.533], [3.253, 1.415, 9.223], [7.867, 3.853, 6.992], [3.966, 5.49, 6.091], [4.423, 5.137, 3.52], [7.199, 0.414, 7.808], [9.367, 1.035, 5.899], [8.178, 2.287, 9.882], [1.062, 7.623, 6.854], [4.988, 7.715, 3.938], [2.935, 3.399, 5.064], [6.084, 9.768, 5.718], [3.581, 3.561, 0.047], [6.441, 7.641, 9.142], [1.219, 9.002, 2.78], [2.429, 1.133, 3.481]], "Si": [[0.76, 7.352, 3.153], [2.491, 4.596, 0.684], [1.657, 9.116, 6.612], [9.358, 1.839, 4.453], [3.027, 5.554, 2.784], [4.072, 2.054, 10.463], [7.191, 3.265, 5.679], [0.286, 6.503, 5.943], [0.194, 1.328, 0.166], [3.562, 0.056, 8.417], [5.219, 6.328, 6.752], [2.641, 4.534, 6.297], [1.461, 9.331, 1.038], [8.514, 2.878, 0.695], [9.724, 10.096, 6.141], [6.044, 0.521, 6.718], [3.949, 7.486, 0.582], [5.451, 8.977, 2.714], [4.01, 0.96, 2.797], [7.263, 4.853, 1.461], [9.089, 4.75, 7.597], [9.713, 8.144, 0.93], [4.899, 8.212, 8.706]]}}, "run_times": ["melt and quench on the learned potential PET-MAD-S 1.6 (with VASP's single points, to correct its pressure), 6 runs (99 to 104 atoms): 7,264 to 8,167 s each on 4 vCPUs (AMD EPYC).", "r²SCAN+rVV10 relaxation in VASP, 6 runs (99 to 104 atoms): 164 to 394 s each on 16 vCPUs (AMD EPYC, Intel Xeon).", "r²SCAN response to a field in VASP, 4 runs (99 to 104 atoms): 750 to 1,029 s each on 16 vCPUs (AMD EPYC, Intel Xeon).", "r²SCAN+rVV10 force constants in VASP, 4 runs (99 to 104 atoms): 343 to 739 s each on 16 vCPUs (AMD EPYC, Intel Xeon).", "r²SCAN+rVV10 elastic constants in VASP, 6 runs (99 to 104 atoms): 560 to 1,049 s each on 16 vCPUs (AMD EPYC, Intel Xeon).", "HSE06 levels in VASP, 4 runs (99 to 104 atoms): 120 to 138 s each on 16 vCPUs (AMD EPYC, Intel Xeon).", "r²SCAN optical spectrum in VASP, 4 runs (99 to 104 atoms): 279 to 564 s each on 16 vCPUs (AMD EPYC, Intel Xeon).", "r²SCAN response to a field in VASP (again, by damped steps, as the Born charges had missed their sum rule) (104 atoms): 2,268 s on 16 vCPUs (AMD EPYC)."]}